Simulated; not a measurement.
{"formula": "BaRhAgSb2", "space_group": "P4/nmm", "property": "relaxed structure and formation energy", "method": {"name": "r²SCAN+rVV10", "program": "dft"}, "notes": ["A learned potential took the relaxation's first steps, and DFT finished it. No distortion of lower symmetry was looked for, except any that an order of spins or orbitals brings, so the crystal may be unstable against one.", "The values with spin–orbit coupling rest on a further run, with no atom moved. All the others leave it out.", "The hull is built from a list of measured and predicted phases of these elements, in the same method. Most of those were relaxed by a learned potential and then loosely by DFT, which in a few left the potential's cell as it was.", "In our tests the cohesive energies of 22 transition metals missed by 0.4 eV per atom on average, and a compound carries its elements' errors in proportion.", "The states at the Fermi level are averaged over about 0.1 eV.", "A label such as Sb1 counts that element's sites, in the structure's order.", "The formation energy is relative to bcc Ba, fcc Rh, fcc Ag and rhombohedral Sb.", "Our list of phases has no other structure of this formula, so none was compared."], "structure": {"origin_choice": 2, "cell": {"a": 4.751, "c": 10.886}, "sites": [["Ba", "2c", 0.25, 0.25, 0.2513], ["Rh", "2c", 0.25, 0.25, 0.6077], ["Ag", "2a", 0.75, 0.25, 0], ["Sb", "2b", 0.75, 0.25, 0.5], ["Sb", "2c", 0.25, 0.25, 0.8503]], "relaxed_in": "r²SCAN+rVV10", "before_relaxation": {"source": "a calculated one from the Open Quantum Materials Database", "space_group": "P4/nmm", "origin_choice": 2, "cell": {"a": 4.797, "c": 11.025}, "sites": [["Ba", "2c", 0.25, 0.25, 0.2512], ["Rh", "2c", 0.25, 0.25, 0.6093], ["Ag", "2a", 0.75, 0.25, 0], ["Sb", "2b", 0.75, 0.25, 0.5], ["Sb", "2c", 0.25, 0.25, 0.8506]]}}, "values": {"formation_energy_eV_per_atom": -0.746, "energy_above_hull_meV_per_atom": 23, "cohesive_energy_eV_per_atom": 4.11, "band_gap_eV": 0.0, "states_at_fermi_level_per_eV_per_atom": 0.38, "unenhanced_sommerfeld_coefficient_mJ_per_K2_per_mol_of_atoms": 0.9, "density_g_per_cm3": 8.0, "volume_Å3_per_atom": 24.57, "magnetic_order": "none", "formation_energy_with_spin_orbit_eV_per_atom": -0.744, "band_gap_with_spin_orbit_eV": 0.0, "states_at_fermi_level_with_spin_orbit_per_eV_per_atom": 0.37, "dimensions_of_bonding": 3, "is_polar": false, "nearest_neighbours_Å": {"Rh–Sb": 2.64, "Ag–Sb": 2.88, "Ba–Sb": 3.54}, "neighbours": {"Ba": "8 Sb (4 at 3.54 and 4 at 3.60 Å), 4 Ag at 3.62 Å and 4 Rh at 3.69 Å", "Rh": "5 Sb (1 at 2.64 and 4 at 2.65 Å) and 4 Ba at 3.69 Å", "Ag": "4 Sb at 2.88 Å, 4 Ag at 3.36 Å and 4 Ba at 3.62 Å", "Sb1": "4 Rh at 2.65 Å, 4 Sb at 3.36 Å and 4 Ba at 3.60 Å", "Sb2": "1 Rh at 2.64 Å, 4 Ag at 2.88 Å and 4 Ba at 3.54 Å"}, "lowest_mixture_of_other_formulas": [{"formula": "BaAgSb", "space_group": "P6_3/mmc", "share_of_atoms": 0.6, "formation_energy_eV_per_atom": -0.925, "structure_is_from": "the Materials Project"}, {"formula": "RhSb", "space_group": "Pnma", "share_of_atoms": 0.4, "formation_energy_eV_per_atom": -0.535, "structure_is_from": "the Materials Project"}], "energy_above_that_mixture_meV_per_atom": 23}, "notes_on_the_results": {"notes": ["No lower state came from starting with parallel or opposed spins."], "on_the_method": {"known_error": "On compounds with a large volume per atom in our tests, it missed measured formation enthalpies by 0.06 eV per atom and volumes by 1.7% on average. Its competing phases and elements may have used any of our builds. Put on one zero, their energies agreed within 0.13 meV per atom in nine of ten, but about one magnetic run in fifty ended in another state."}}, "run_times": {"relaxation_and_ground_state": ["The learned potential PET-MAD, first guess at the structure, which DFT may not use (10 atoms): 15 s on 4 vCPUs (AMD EPYC).", "r²SCAN+rVV10 single point, 7 runs (10 atoms): from 13 s (128 k-points, light settings) to 24 s (128 k-points, spin-polarised, light settings) on 4 vCPUs (AMD EPYC), summing to 2.1 min.", "r²SCAN+rVV10 single point, 4 runs (20 atoms, 64 k-points, spin-polarised, light settings): 14 to 21 s each on 16 vCPUs (AMD EPYC), summing to 68 s.", "r²SCAN+rVV10 relaxation, 2 runs (10 atoms): 11 s (144 k-points, 5 steps) and 11 s (384 k-points, 3 steps) on 16 vCPUs (AMD EPYC).", "r²SCAN+rVV10 single point with band energies (10 atoms, 192 k-points, bands at 101 k-points): 13 s on 16 vCPUs (AMD EPYC).", "r²SCAN+rVV10 single point with density of states (10 atoms, 72 k-points, 576-point k-mesh for the density of states): 13 s on 16 vCPUs (AMD EPYC).", "r²SCAN+rVV10+SOC single point with density of states (10 atoms, 72 k-points, 576-point k-mesh for the density of states): 25 s on 16 vCPUs (AMD EPYC).", "Together these used 47 vCPU-minutes."]}}